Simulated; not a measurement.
{"formula": "BeCr2Se4", "space_group": "Fd-3m", "property": "effective masses", "method": {"name": "r²SCAN without spin–orbit coupling or phonons, as the bare bands' conductivity masses, averaged over each edge's carriers at 300 K", "program": "The DFT code and BoltzTraP2 26.3.1", "known_error": "We have no test on magnets, whose masses depend strongly on the functional."}, "notes": ["The distance to the next band is the least at one k-point, among the states within 0.1 eV of the edge.", "The masses are averaged over magnetic domains.", "The moments are held in their order, which a real crystal may have lost at 300 K. Another order, even of nearly the same energy, can halve or double a heavy mass.", "The remaining notes are on the crystal's structure and ground state.", "r²SCAN can choose the wrong magnetic order, or give one to a crystal that really has none."], "caution": "The crystal's structure or ground state is in some doubt; see the notes after the results.", "values": {"electron_mass_mₑ": 1.2, "electron_density_of_states_mass_mₑ": 1.7, "effective_density_of_conduction_states_at_300_K_per_cm3": 5.4e+19, "distance_to_the_next_conduction_band_of_its_spin_eV": 0.07, "hole_mass_mₑ": 1.2, "hole_density_of_states_mass_mₑ": 2.1, "effective_density_of_valence_states_at_300_K_per_cm3": 7.5e+19, "distance_to_the_next_valence_band_of_its_spin_eV": 0.0}, "structure": {"origin_choice": 2, "cell": {"a": 10.235}, "sites": [["Be", "8a", 0.125, 0.125, 0.125], ["Cr", "16d", 0.5, 0.5, 0.5], ["Se", "32e", 0.2532, 0.2532, 0.2532]], "relaxed_in": "r²SCAN", "starting_structure": "a calculated one, made by putting other elements into a structure from the Materials Project or the Crystallography Open Database and relaxing it with the learned potential PET-OMat"}, "ground_state": {"method": "r²SCAN", "program": "dft", "energy_above_hull_meV_per_atom": 4, "magnetic_order": "antiferromagnetic"}, "notes_on_the_results": {"notes": ["The magnetic cell is twice as large as the crystal's primitive cell. That folds the bands, so the next band can be the same one, brought from another wavevector.", "The remaining notes are on the crystal's structure and ground state.", "In its magnetic order, a distortion shifts atoms by up to 0.02 Å, which is averaged out in the structure that is given.", "Without a U, the gap in r²SCAN of a compound with moments on an open d shell can be several times too narrow."]}, "run_times": {"this_property": ["r²SCAN single point with band energies, 6 runs (28 atoms, 108 k-points, spin-polarised): from 68 s (bands at 18 k-points) to 11 min (bands at 320 k-points) on 16 vCPUs (Intel Xeon), summing to 35 min.", "BoltzTraP2, band interpolation and Boltzmann transport (28 atoms, 18 bands, 345 irreducible k-points): 7 s on 4 vCPUs (Intel Xeon).", "Together these used 9.4 vCPU-hours."]}}